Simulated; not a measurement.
{"formula": "La2ScRh4As3", "space_group": "P-4m2", "property": "Bader charges", "method": {"name": "r²SCAN, with Bader's analysis of the density", "program": "our DFT code", "known_error": "In our tests on over 100 crystals, our DFT code's and VASP's mean charges of an element differed by 0.01 e in the median, and by about 0.3 e at most, in perchlorates, where our DFT code's match a calculation with all the electrons."}, "notes": ["Sites are numbered by element in the order of the structure's list, and are given only where an element's atoms differ by 0.05 e or more.", "A Bader charge is not an oxidation state: in a salt it's usually smaller, and in an alloy it also counts how the atoms share the space.", "Our own script averages the atoms' charges, and gives any maximum of the density on a bond between two like atoms of a non-metal or metalloid to those atoms.", "Electrons between the atoms, as in an electride, count as an atom's unless the density has a maximum there."], "structure": {"cell": {"a": 4.128, "c": 11.116}, "sites": [["La", "2g", 0, 0.5, 0.2636], ["Sc", "1a", 0, 0, 0], ["Rh", "1c", 0.5, 0.5, 0.5], ["Rh", "1d", 0, 0, 0.5], ["Rh", "2g", 0, 0.5, 0.8521], ["As", "1b", 0.5, 0.5, 0], ["As", "2g", 0, 0.5, 0.6295]], "relaxed_in": "r²SCAN", "starting_structure": "a calculated one from the Alexandria database"}, "values": {"mean_charges_e": {"La": 1.53, "Sc": 1.49, "Rh": -0.72, "As": -0.57}, "charges_of_unlike_sites_e": {"Rh1": -0.37, "Rh2": -0.37, "Rh3": -1.06, "As1": -0.86, "As2": -0.42}, "mean_basin_volumes_Å3": {"La": 20.8, "Sc": 11.1, "Rh": 19.8, "As": 19.2}}, "ground_state": {"method": "r²SCAN", "program": "our DFT code", "energy_above_hull_meV_per_atom": 76, "magnetic_order": "none"}, "run_times": {"this_property": ["Our DFT code, r²SCAN single point with Bader charges (10 atoms, 432 k-points): 40 s on 4 vCPUs (AMD EPYC)."]}}